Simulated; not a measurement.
{"formula": "Mg5Se4S", "space_group": "Immm", "property": "electric field gradients and quadrupole couplings", "method": {"name": "r²SCAN", "program": "dft", "known_error": "In our tests on 74 crystals, 83 quadrupole couplings of various elements lay typically 10% from the measured ones, and within 25% four times in five, though small ones can be far off."}, "notes": ["The gradients are for atoms at rest. Vzz is the tensor's principal value of largest size. A coupling is the size of eQVzz/h, for the isotope's tabulated quadrupole moment Q (Stone, IAEA, INDC(NDS)-0833, 2021). A site's number counts its element's sites in the structure's order.", "The remaining notes are on the crystal's structure and ground state.", "The gap in r²SCAN is typically 20 to 30% too narrow, by our tests."], "caution": "Some of these results are doubtful; see the notes after them.", "values": {"sites": {"Mg1": {"Vzz_1e21_V_per_m2": 0.52, "asymmetry": 0.01, "Vzz_axis": "along b (towards a neighbouring S)", "isotope": "25Mg", "quadrupole_coupling_size_MHz": 2.52, "highest_NQR_line_MHz": 0.757}, "Mg2": {"Vzz_1e21_V_per_m2": -0.123, "asymmetry": 0.45, "Vzz_axis": "along b (towards a neighbouring Se)", "isotope": "25Mg", "quadrupole_coupling_size_MHz": 0.593, "highest_NQR_line_MHz": 0.172}, "Mg3": {"Vzz_1e21_V_per_m2": -0.106, "asymmetry": 0.83, "Vzz_axis": "along b (towards a neighbouring Se)", "isotope": "25Mg", "quadrupole_coupling_size_MHz": 0.511, "highest_NQR_line_MHz": 0.139}, "Se1": {"Vzz_1e21_V_per_m2": -0.51, "asymmetry": 0.1}, "Se2": {"Vzz_1e21_V_per_m2": -0.96, "asymmetry": 0.63}, "S": {"Vzz_1e21_V_per_m2": 1.24, "asymmetry": 0.44, "isotope": "33S", "quadrupole_coupling_size_MHz": 2.08, "highest_NQR_line_MHz": 1.07}}}, "structure": {"cell": {"a": 3.83, "b": 5.422, "c": 19.167}, "sites": [["Mg", "2a", 0, 0, 0], ["Mg", "4i", 0, 0, 0.2016], ["Mg", "4i", 0, 0, 0.4055], ["Se", "4j", 0.5, 0, 0.0991], ["Se", "4j", 0.5, 0, 0.302], ["S", "2d", 0.5, 0, 0.5]], "relaxed_in": "r²SCAN", "starting_structure": "a calculated one from the Alexandria database"}, "ground_state": {"method": "r²SCAN", "program": "dft", "energy_above_hull_meV_per_atom": 17, "magnetic_order": "none"}, "notes_on_the_results": {"notes": ["Where the asymmetry is near 1, Vzz's sign and axis say little."]}, "run_times": {"this_property": ["r²SCAN single point with electric field gradients (10 atoms, 240 k-points): 12 s on 4 vCPUs (AMD EPYC)."]}}